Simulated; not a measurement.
{"formula": "ZnIn2Te3Se", "space_group": "P1", "property": "band gap under pressure", "method": {"name": "r²SCAN+rVV10, from cells of slightly less and more volume with the shape and atoms relaxed, at 0 K", "program": "dft", "known_error": "In our tests of r²SCAN on nine mostly stiff crystals without moments, the gap's dE/d ln V was on average 1.0 eV from the measured one and its dE/dP 7 meV per GPa, though a soft crystal's error per GPa can be many times that."}, "notes": ["The slopes leave out spin–orbit coupling, which can change them.", "The remaining notes are on the crystal's structure and ground state.", "The gap in r²SCAN+rVV10 is typically 20 to 30% too narrow, by our tests.", "With spin–orbit coupling a gap in r²SCAN+rVV10 is usually too narrow, so it needn't be nearer the real one than the gap without."], "structure": {"cell": {"a": 6.047, "b": 6.06, "c": 7.409, "alpha": 65.96, "beta": 65.98, "gamma": 89.43}, "sites": [["Zn", "1a", 0, 0, 0], ["In", "1a", 0.2355, 0.7572, 0.4841], ["In", "1a", 0.4818, 0.5195, 0.9975], ["Te", "1a", 0.393, 0.3567, 0.7263], ["Te", "1a", 0.6425, 0.1416, 0.2621], ["Te", "1a", 0.8585, 0.9348, 0.7283], ["Se", "1a", 0.0877, 0.6283, 0.247]], "relaxed_in": "r²SCAN+rVV10", "starting_structure": "a calculated one from the Open Quantum Materials Database"}, "values": {"gap_slope_with_pressure_meV_per_GPa": 43.4, "gap_slope_with_log_volume_eV": -1.41, "least_direct_gap_slope_with_log_volume_eV": -1.41, "hydrostatic_bulk_modulus_GPa": 32.5}, "ground_state": {"method": "r²SCAN+rVV10", "program": "dft", "energy_above_hull_meV_per_atom": 9, "band_gap_eV": 1.27, "band_gap_with_spin_orbit_eV": 1.06, "magnetic_order": "none"}, "notes_on_the_results": {"notes": ["With 2% less and more volume (steps of 0.02 in ln V), and the shape and atoms relaxed, the pressure changes by +0.68 and −0.62 GPa, which is a bulk modulus of 32.5 GPa. Each 1% of volume changes a by 0.33%, b by 0.32% and c by 0.30%, and the angles too.", "The r²SCAN+rVV10 gap changes by +26 meV when squeezed and by −30 meV when stretched, so dE/d ln V is −1.41 eV and dE/dP is 43.4 meV per GPa.", "The gap stays direct, so the least direct gap has nearly the same slope."]}, "run_times": {"this_property": ["r²SCAN+rVV10 relaxation in a fixed cell, 9 runs (7 atoms, 180 k-points): from 26 s (3 steps) to 44 s (5 steps) on 16 vCPUs (AMD EPYC), summing to 5.2 min.", "r²SCAN+rVV10 single point with band energies, 3 runs (7 atoms): from 10 s to 12 s (both of those: 48 k-points, bands at 96 k-points) on 16 vCPUs (AMD EPYC), summing to 33 s.", "Together these used 93 vCPU-minutes."]}}